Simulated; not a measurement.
{"formula": "K2Fe(TeO4)2·2H2O", "space_group": "P-1", "property": "band gap", "method": {"name": "HSE06, without phonons or spin–orbit coupling, but for the values that name the coupling", "program": "dft", "known_error": "In our tests on 44 magnetic insulators of 3d metals, HSE06 missed the measured gap, mostly an edge of absorption, by 0.7 eV on average, and was usually too wide."}, "notes": ["Whether the gap is direct is judged in the zone of the magnetic cell, which is twice as large as the crystal's primitive cell and folds its bands.", "That is with the moments along c, and is only an estimate, since a magnet's band edges may be other states in the two methods.", "The remaining notes are on the crystal's structure and ground state.", "r²SCAN+U can choose the wrong magnetic order, or give one to a crystal that really has none."], "values": {"band_gap_eV": 1.66, "gap_type": "indirect, but nearly direct", "least_direct_gap_eV": 1.68, "band_gap_with_spin_orbit_eV": 1.67, "sizes_of_the_largest_moments_within_atomic_spheres_μB": {"Fe": 3.49}}, "structure": {"cell": {"a": 5.889, "b": 6.594, "c": 7.768, "alpha": 113.96, "beta": 96.53, "gamma": 104.2}, "sites": [["K", "2i", 0.2966, 0.6898, 0.2426], ["Fe", "1a", 0, 0, 0], ["H", "2i", 0.1235, 0.0143, 0.6934], ["H", "2i", 0.14, 0.1435, 0.3891], ["Te", "2i", 0.3549, 0.6932, 0.7545], ["O", "2i", 0.0358, 0.9943, 0.2791], ["O", "2i", 0.1134, 0.7047, 0.8863], ["O", "2i", 0.2976, 0.3885, 0.589], ["O", "2i", 0.366, 0.2201, 0.0646], ["O", "2i", 0.3658, 0.8805, 0.635]], "relaxed_in": "r²SCAN+U (U = 2.5 eV on Fe)", "starting_structure": "a calculated one from the Open Quantum Materials Database"}, "ground_state": {"method": "r²SCAN+U", "program": "dft", "energy_above_hull_meV_per_atom": 98, "band_gap_eV": 1.09, "band_gap_with_spin_orbit_eV": 1.1, "magnetic_order": "antiferromagnetic"}, "notes_on_the_results": {"notes": ["The gap with spin–orbit coupling is HSE06's, plus the 0.01 eV that the coupling adds to the gap in r²SCAN+U on this structure."]}, "run_times": {"this_property": ["HSE06 single point with band energies (38 atoms, 18 k-points, bands at 6 k-points, spin-polarised): 2.2 min on 32 vCPUs (Intel Xeon)."]}}